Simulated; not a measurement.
{"film": "Mo3Si", "face": "Mo₃Si(110)", "precursor": "Mo(PF3)6", "co_reactants": ["SiH4"], "about": "A calculated cycle of thermal atomic layer deposition (ALD), in growth on one face of the film itself, so it says nothing of nucleation on another material. Its values are calculated, and use a measurement only where they say so. The precursor and the process may never have been tried, and volatility wasn't calculated. * marks an adsorbed species, (g) a gas and (s) a solid. Formulas show which atoms are joined, and no multiple bonds.", "caveat": "In rev-vdW-DF2's tests of this slab with Cl, CO and an adatom, a finer k-mesh than the energies' moved an energy of adsorption by up to 0.008 eV (0.5%), a wider cell (where the site was the same) by 0.005 eV (0.3%), and more held layers by 0.05 eV (3.1%), where the percentages are of those energies' mean size.", "series": ["Thermal ALD on Mo₃Si(110) with SiH4, in which the metal's precursor changes", "Thermal ALD on Mo₃Si(110) from Mo(PF3)6, in which the co-reactant changes", "Thermal ALD from Mo(PF3)6 and SiH4, in which the film or its face changes"], "conditions": "Mo(PF3)6 at 10 Pa for 2 s, then SiH4 at 100 Pa for 10 s, each followed by 5 s in vacuum.", "method": {"slab": "The slab was cut from the crystal at rev-vdW-DF2's lattice (a = 4.891 Å), and is 6.7 Å thick, with its lowest 44% of atoms held and Si outermost. In rev-vdW-DF2 it had the lowest surface energy of 15 endings of 5 low-index faces that aren't polar, each in its smallest cell, at chemical potentials midway between those of the film's equilibria with its two neighbouring solids.", "dft": "Plane-wave PAW DFT in our DFT code. Each adsorbed fragment and each step was calculated alone on a slab about 11 to 14 Å wide. Learned potentials proposed poses and paths, and rev-vdW-DF2 gave the structures and the adsorbates' harmonic vibrations. r²SCAN+rVV10, optB88-vdW and RPBE are single points on those. optB88-vdW is close kin to rev-vdW-DF2, so their agreement shows little. RPBE has no dispersion, and can leave a molecule unbound on those structures, which acts as a false barrier to its landing, so its kinetics means little for bulky precursors.", "network": "The steps were listed by rule: the loss of each ligand, the scissions of small fragments, chosen transfers of H and of ligands, and the ways to volatile products. A step outside that list may be faster. A metal complex or silane that any of our cycles doses is taken only in the pose in which it lands, even where a step makes it on the face. Some have a form that is lower by 0.2 to about 2 eV, so such a step can be far too slow.", "rates": "Harmonic transition-state theory, on the adsorbates' own modes less a saddle's lowest, with those under 50 cm⁻¹ raised to that, and ideal gases with their full entropy. There's no tunnelling, and equivalent paths count once. Diffusion and a molecule's landing in its adsorbed state are assumed to have no barrier. An atom joins or leaves a solid, with no barrier, as a bare adatom. On a flat face a lone one usually lies well above the solid, so the last ligand may leave more easily at a real step or island. A metal atom can also do so with one of the face's O, as at a kink, and in a further run with one halogen. Either can give etching, which may or may not be real. Where DFT's layers of a compound film's own elements, or of Al or Zn, gather into islands, atoms also pass straight between those and the solids, which can speed etching as well as growth, though a step's values are a lone adatom's. Other atoms first have to leave theirs.", "simulation": "Our own mean-field rate equations, with 15 sites a nm² and nothing fitted to measurements, ran from the clean face for up to 100 cycles. Residues can go on building up for thousands, so even a growth that isn't marked as still changing may later fall, or stop. By-products never return, one with a metal, Si or B but no C or H leaves no faster than its vapour pressure in that functional allows (where it isn't also a reactant, and the calculated solids and 100 Pa of O2 can make it up; RPBE's is often many powers of ten above the others', and can give false etching), and the face keeps its structure. In a cycle, residues stay on top and block the face, and a solid that their chemical potentials favour is only noted. The precursor was also run by itself, on the steps that all its cycles on this face share, and once more with its metal's carbides, nitrides, oxides and phosphides free to grow and one atomic layer of the film within reach. Any carbon of its own can also become graphite, with no barrier, in a third such run, and in no other. In those three its own O, and its N except on a nitride, are crowded as its other fragments are. No other solid has a surface of its own, so the model can miss the growth of an oxide that ends a real window. The cycles ended sooner only where they repeated exactly, or were very slow to integrate. Any others are marked as still changing if their deposit varied by over 5% plus 0.005 atoms a nm² in the last 30, unless they swing. A swing's mean can depend on the time steps. The metal and each calculated compound of the film's two elements can grow, with no barrier to nucleation or to mixing, though a bare metal atom reaches a compound only through its pure solid, and one atomic layer of the earlier film can react in each cycle, or in the whole of a reactant's run by itself. Many windows rest on that depth. Si or B that nothing takes up stays adsorbed, so its dose limits itself by assumption. Bare foreign adatoms that are under 1e-20 a site name no solid, unless the face also holds islands of them, or bare carbon chains.", "crowding": "A fragment's binding weakens as in DFT's layers of it, or of one with the same two or more atoms other than H, and steeply beyond the densest, which a small cell can make too sharp for a large ligand. Any other, and NH3, is raised by the layer's spreading pressure times its van der Waals footprint, and if it's volatile by at most its binding. Any attraction in DFT's layers is left out, unless single atoms gather into islands. A gas with a calculated vapour pressure counts as volatile above 1e-4 Pa, a sharp switch that can itself start or stop the growth. Only this cycle's own layers lend their curves, so another cycle on this face may crowd the same fragment differently. A molecule that may lie on top of the layer takes almost no room, so one that evaporates slowly can pile up past a layer. A metal complex's saddle is raised as its reactants are, and any other by the mean of its two sides. There are no hydrogen bonds between unlike species, so NH3 and H2O are hindered too much. In 5678 of our rev-vdW-DF2 calculations of a fragment or a saddle in a layer of another, made after this rule was chosen, the mean rise was 0.52 eV, and 0.80 eV by this rule, whose mean error was 0.50 eV (77% of the rises' mean size). 40% of those layers were of O, CO, Cl or F, and 75% on pure metals. A full layer can jam, since a step's products need their whole size in it, which can give a false lack of growth. Growth can be very sensitive to those sizes: making one residue 7% smaller cut one cycle's a hundredfold, and giving fragments that differ only in H their own sizes, in place of one, moved some onsets by over 200 K, in several functionals alike. The model also assumes that H crowds only H, that bare metal atoms crowd only each other, that a co-reactant's own O, N, halogen, Si, B, Al or Zn species crowd only each other (but for O beside a halide or oxide precursor), and that all the rest crowd each other. In DFT's layers those groups do crowd each other. The assumption stands in for a real layer's defects and for reactions on top of it, so the groups' amounts can add up to more than a real face holds. One further run has a single group."}, "checks_against_measurements": ["This model missed our pass mark against published processes (70% of each outcome right, and temperatures within 50 K, better than guessing their median and 75% in order). So did an earlier version, whose cases guided its changes. It ran at its own doses, on flat faces, and is fitted to no case, but wasn't built blind to any. Growth counted, self-limited or not, at any temperature that the paper tried, unless one foreign solid stayed favoured. The figures are rev-vdW-DF2's. Its new cases are too few for a pass. Of 6 processes that grew the metal, it grew it in 3, but all of those are just old cases with one more dose. In 6 that grew an oxide or a nitride, it grew no metal, but nothing else either. For 7 precursors, its temperatures of decomposition were a mean 219 K from the published ones (42% of the absolute temperature; +162 K with its sign), or 120 K (23%; +40 K) if their carbon can become graphite, against 85 K for guessing their median. Many of the published ones are only upper bounds, and one is disputed. On the old cases, which are no test of the changes, it grew the metal in 19 of the 24 that did (RPBE in 4, and rev-vdW-DF2 in 2 if every adsorbate crowds every other), and wrongly in 3 of the 11 that didn't. It was off by 78 K (16%; +58 K) in 18 lowest reported temperatures of growth, against 47 K for guessing, and by 267 K (50%; +255 K) in 8 of decomposition, or 126 K (24%; +37 K) with graphite, against 86 K. Temperatures outside 50 to 650 °C count as those ends, and without graphite 9 of the 15 precursors didn't decompose below 650 °C. Most of the processes that grew the metal burn the ligands of Ru, Rh or Ir, and none confirms the model's growth from a chloride, or of a silicide or an aluminide.", "Against the tabulated enthalpies of 26 whole reactions of 12 precursors (halides, carbonyls and RuO₄), for each molecule of precursor, the mean absolute error was 1.57 eV (47% of the mean size) in rev-vdW-DF2, 1.59 (47%) in r²SCAN+rVV10, 1.94 (57%) in optB88-vdW and 1.76 (52%) in RPBE. Every one was too far uphill in every method, so the methods' spread doesn't show this error. VASP repeated three of them in all but RPBE, and was a further 0.05 to 0.36 eV uphill (2% to 13% of the error). In rev-vdW-DF2, 93 differences between them of over 0.3 eV (5.1 on average) were 15% off, and 95% had the right sign. So rev-vdW-DF2 missed our pass mark (0.5 eV and 15%). For 3 that burn two precursors' ligands, the mean absolute error was 5.53 eV (8.9% of the mean size) in rev-vdW-DF2, 4.46 (7.1%) in r²SCAN+rVV10, 5.67 (9.1%) in optB88-vdW and 4.88 (7.8%) in RPBE. So rev-vdW-DF2 missed our pass mark (the same).", "Against 15 barriers of small molecules on Ru, Rh, Ir and NiAl, derived from measurements (three are those of functionals that match molecular beams, one of them RPBE), the mean absolute error was 0.41 eV (46% of the mean size) in rev-vdW-DF2, 0.50 (55%) in r²SCAN+rVV10, 0.35 (39%) in optB88-vdW and 0.16 (18%) in RPBE. On average rev-vdW-DF2 put the 7 from the gas 0.56 eV (77%) too low, the 5 splittings on the surface 0.29 eV (31%) too low and the 3 recombinations 0.28 eV (22%) too high. In rev-vdW-DF2, 29 differences between them of over 0.2 eV (0.87 on average) were 58% off, and 86% had the right sign. So rev-vdW-DF2 missed our pass mark (0.2 eV and 25%, with differences under 50% off and 85% right in sign). RPBE met it. Trends between faces are barely tested. No measured case had a halogen, a precursor or a large ligand, or was on Mo or a silicide.", "Against 9 binding energies of H, O and small molecules on Ru, Rh and Ir, derived from measurements, the mean absolute error was 0.33 eV (29% of the mean size) in rev-vdW-DF2, 0.49 (43%) in r²SCAN+rVV10, 0.33 (29%) in optB88-vdW and 0.29 (25%) in RPBE. In rev-vdW-DF2, all of them were too strong. RPBE's error is mostly that of NH₃ and two alkanes, which it binds too weakly or not at all. In rev-vdW-DF2, 7 differences between them of over 0.2 eV (0.61 on average) were 25% off, and 100% had the right sign. So rev-vdW-DF2 missed our pass mark (0.2 eV and 25%, with differences under 50% off and 85% right in sign). Trends between faces are barely tested. No measured case had a halogen, a precursor or a large ligand, or was on Mo or a compound."], "this_network": {"fragments": 34, "steps": {"with a saddle": 32, "with no saddle on their lowest proposed path": 3, "dropped, since a fragment of theirs falls apart by itself": 1}, "layers": 9}, "how_steps_are_given": "Each functional's list is the reaction energy and the barrier (electronic, in eV), and log10 of the rate constant per second at 200, 300 and 400 °C. All are for the bare face, and count from reactants that lie apart, so crowding changes them. A rate is the constant times each reactant's coverage, and a landing's is for one site at its dose's pressure. The bonds and the prefactor are rev-vdW-DF2's, and the prefactor goes with the electronic barrier at 300 °C. The lists of fastest steps rank only scissions, chosen transfers and desorption, and not additions or most other reverse steps, which may be faster.", "cycle": {"simulation": "rev-vdW-DF2's at 400 °C", "outcome": "no growth of Mo3Si", "route": "A closed route for one unit of film, which doesn't run at any useful rate. It's pieced together from the commonest steps in any of that simulation's cycles, with a preference for taking up a co-reactant and for ordinary by-products.", "net": {"reaction": "3 Mo(PF3)6(g) + SiH4(g) → Mo3Si(s) + 18 PF3(g) + 2 H2(g)", "electronic energy, and free energy at 200, 300 and 400 °C with each gas at 1 bar, in eV": {"rev-vdW-DF2": [7.72, -6.14, -8.74, -11.31], "r²SCAN+rVV10": [11.56, -2.3, -4.91, -7.47], "optB88-vdW": [8.28, -5.59, -8.19, -10.76], "RPBE": [4.29, -9.57, -12.17, -14.74]}, "agreement": "The functionals agree on the sign at 300 °C, where they differ by up to 7.26 eV, or 85% of its mean size.", "by_other_methods": {"about": "Enthalpy at 298 K, partly from measurement. The gases and the solid's free atoms are in each method, in Gaussians, with rev-vdW-DF2's vibrations. The atoms condense by their elements' measured enthalpies of sublimation (CRC Handbook, 2000), and a compound forms from its elements in rev-vdW-DF2. It has no spin–orbit coupling, whose lowering of a heavy atom would put deposition further downhill. No rate or simulation uses it. Against the tabulated enthalpies of 12 reductions of gaseous halides and oxides by H₂, the mean absolute error was 0.46 eV (20% of the mean size) in ωB97M-V, 0.55 (23%) in ωB97M(2) and 0.35 (15%) in CCSD(T). So ωB97M-V missed our pass mark (0.5 eV and 15%). On the 26 reactions by which the slabs' methods were checked, the mean absolute error was 0.72 eV (21% of the mean size) in ωB97M-V, 0.85 (25%) in ωB97M(2) and 0.32 (9.4%) in CCSD(T). On the 3 that burn ligands, the mean absolute error was 1.68 eV (2.7% of the mean size) in ωB97M-V, 1.68 (2.7%) in ωB97M(2) and 0.32 (2.1%) in CCSD(T) (on the 1 that gave a value). No scored case had Rh or Ir.", "enthalpy_at_25_°C_eV": {"ωB97M-V": 5.27, "ωB97M(2)": 7.6}}}, "doses": [{"dose": "Mo(PF3)6", "sum": "3 Mo(PF3)6(g) + Si* → Mo3Si(s) + 18 PF3(g)", "steps": [{"step": "Mo(PF3)6(g) → Mo(PF3)6*", "times": "3", "rev-vdW-DF2": [-0.48, 0.0, 3.2, 2.6, 2.2], "r²SCAN+rVV10": [-0.65, 0.0, 3.5, 3.5, 3.4], "optB88-vdW": [-0.7, 0.0, 3.5, 3.5, 3.4], "RPBE": [0.36, 0.36, -5.8, -4.8, -4.2]}, {"step": "Mo(PF3)6* → Mo(PF3)5* + PF3*", "times": "3", "rev-vdW-DF2": [-1.04, 1.34, -0.6, 1.9, 3.6], "r²SCAN+rVV10": [-1.19, 1.45, -1.7, 0.9, 2.8], "optB88-vdW": [-0.98, 1.25, 0.4, 2.7, 4.3], "RPBE": [0.46, 1.54, -2.7, 0.1, 2.1], "bonds_at_the_saddle": "Mo–P 3.81 Å", "log10_prefactor": 13.6}, {"step": "Mo(PF3)5* → Mo(PF3)4* + PF3*", "times": "3", "rev-vdW-DF2": [-1.78, 0.01, 12.2, 12.3, 12.3], "r²SCAN+rVV10": [-1.74, 0.0, 12.4, 12.4, 12.4], "optB88-vdW": [-1.62, 0.01, 12.2, 12.2, 12.2], "RPBE": [-1.93, 0.0, 12.4, 12.4, 12.4], "bonds_at_the_saddle": "Mo–F 2.74 Å", "log10_prefactor": 12.3}, {"step": "Mo(PF3)4* → Mo(PF3)3* + PF3*", "times": "3", "rev-vdW-DF2": [-1.24, 0.91, 5.1, 6.8, 8.0], "r²SCAN+rVV10": [-1.21, 1.13, 2.8, 4.8, 6.3], "optB88-vdW": [-1.15, 0.83, 5.9, 7.4, 8.5], "RPBE": [-1.11, 0.76, 6.7, 8.1, 9.1], "bonds_at_the_saddle": "Mo–P 3.40 Å", "log10_prefactor": 14.8}, {"step": "Mo(PF3)3* → Mo(PF3)2* + PF3*", "times": "3", "rev-vdW-DF2": [0.13, 1.26, 0.7, 3.0, 4.7], "r²SCAN+rVV10": [0.24, 1.48, -1.6, 1.1, 3.1], "optB88-vdW": [0.15, 1.21, 1.2, 3.5, 5.0], "RPBE": [-0.1, 1.14, 2.0, 4.1, 5.6], "bonds_at_the_saddle": "Mo–P 3.37 Å", "log10_prefactor": 14.1}, {"step": "Mo(PF3)2* → Mo(PF3)* + PF3*", "times": "3", "rev-vdW-DF2": [0.06, 1.13, 2.0, 4.1, 5.6], "r²SCAN+rVV10": [0.17, 1.36, -0.4, 2.1, 3.9], "optB88-vdW": [0.07, 1.08, 2.6, 4.6, 6.0], "RPBE": [-0.04, 1.08, 2.6, 4.6, 6.0], "bonds_at_the_saddle": "Mo–P 3.21 Å", "log10_prefactor": 14.1}, {"step": "Mo(PF3)* → Mo* + PF3*", "times": "3", "note": "Its lowest proposed path had no saddle. Any further barrier is the height of a pose on that path over the lowest one.", "rev-vdW-DF2": [-0.04, 1.15, 2.4, 4.6, 6.1], "r²SCAN+rVV10": [-0.06, 1.32, 0.6, 3.1, 4.9], "optB88-vdW": [-0.01, 1.11, 2.8, 5.0, 6.5], "RPBE": [0.08, 1.02, 3.8, 5.8, 7.2], "log10_prefactor": 14.7}, {"step": "PF3* → PF3(g)", "times": "18", "rev-vdW-DF2": [1.44, 1.44, 2.2, 4.6, 6.3], "r²SCAN+rVV10": [1.68, 1.68, -0.4, 2.5, 4.5], "optB88-vdW": [1.43, 1.43, 2.2, 4.7, 6.4], "RPBE": [0.87, 0.87, 8.2, 9.7, 10.6], "log10_prefactor": 17.3}, {"step": "Mo* → Mo(s)", "times": "3", "reaction_energy_eV": {"rev-vdW-DF2": -1.19, "r²SCAN+rVV10": -1.27, "optB88-vdW": -1.19, "RPBE": -1.09}}, {"step": "3 Mo(s) + Si* → Mo3Si(s)", "reaction_energy_eV": {"rev-vdW-DF2": -0.87, "r²SCAN+rVV10": -1.03, "optB88-vdW": -0.8, "RPBE": -0.95}}]}, {"dose": "SiH4", "sum": "SiH4(g) → 2 H2(g) + Si*", "steps": [{"step": "SiH4(g) → SiH4*", "rev-vdW-DF2": [-1.39, 0.0, 5.2, 5.1, 5.1], "r²SCAN+rVV10": [-1.52, 0.0, 5.2, 5.1, 5.1], "optB88-vdW": [-1.25, 0.0, 5.2, 5.1, 5.1], "RPBE": [-0.84, 0.0, 5.2, 5.1, 5.1]}, {"step": "SiH4* → SiH3* + H*", "rev-vdW-DF2": [0.13, 0.2, 11.7, 12.0, 12.2], "r²SCAN+rVV10": [0.06, 0.23, 11.3, 11.7, 12.0], "optB88-vdW": [0.25, 0.25, 10.9, 11.4, 11.7], "RPBE": [0.23, 0.23, 11.1, 11.5, 11.9], "bonds_at_the_saddle": "Si–H 2.41 Å", "log10_prefactor": 13.8}, {"step": "SiH3* → SiH2* + H*", "rev-vdW-DF2": [0.09, 0.1, 11.9, 12.1, 12.3], "r²SCAN+rVV10": [0.13, 0.13, 11.4, 11.7, 12.0], "optB88-vdW": [0.1, 0.1, 11.8, 12.0, 12.2], "RPBE": [0.14, 0.14, 11.3, 11.6, 11.9], "bonds_at_the_saddle": "Si–H 2.32 Å", "log10_prefactor": 13.0}, {"step": "SiH2* → SiH* + H*", "rev-vdW-DF2": [0.23, 0.23, 10.7, 11.2, 11.5], "r²SCAN+rVV10": [0.19, 0.19, 11.1, 11.5, 11.8], "optB88-vdW": [0.29, 0.29, 10.1, 10.6, 11.1], "RPBE": [0.28, 0.28, 10.1, 10.7, 11.1], "bonds_at_the_saddle": "Si–H 2.43 Å", "log10_prefactor": 13.2}, {"step": "SiH* → Si* + H*", "rev-vdW-DF2": [0.02, 0.29, 10.3, 10.8, 11.1], "r²SCAN+rVV10": [0.04, 0.39, 9.2, 9.9, 10.3], "optB88-vdW": [0.14, 0.35, 9.6, 10.2, 10.6], "RPBE": [0.16, 0.37, 9.5, 10.1, 10.5], "bonds_at_the_saddle": "Si–H 1.86 Å", "log10_prefactor": 13.3}, {"step": "2 H* → H2*", "times": "2", "rev-vdW-DF2": [-0.2, 0.04, 13.0, 13.1, 13.1], "r²SCAN+rVV10": [-0.16, 0.1, 13.0, 13.1, 13.1], "optB88-vdW": [-0.27, 0.0, 13.0, 13.1, 13.1], "RPBE": [-0.3, 0.0, 13.0, 13.1, 13.1], "bonds_at_the_saddle": "H–H 1.39 Å", "log10_prefactor": 13.4}, {"step": "H2* → H2(g)", "times": "2", "rev-vdW-DF2": [0.38, 0.38, 11.6, 12.2, 12.5], "r²SCAN+rVV10": [0.45, 0.45, 10.9, 11.5, 12.0], "optB88-vdW": [0.32, 0.32, 12.2, 12.6, 12.9], "RPBE": [0.16, 0.16, 13.0, 13.1, 13.1], "log10_prefactor": 15.5}]}]}, "competing_reactions": {"fastest_steps_of_each_reactant_and_ligand": {"Mo(PF3)6*": [{"step": "Mo(PF3)6* → Mo(PF3)6(g)", "rev-vdW-DF2": [0.48, 0.48, 13.0, 13.1, 13.1], "r²SCAN+rVV10": [0.65, 0.65, 11.5, 12.5, 13.1], "optB88-vdW": [0.7, 0.7, 11.0, 12.0, 12.8], "RPBE": [-0.36, 0.0, 13.0, 13.1, 13.1], "log10_prefactor": 17.3}, {"step": "Mo(PF3)6* → Mo(PF3)5* + PF3*", "values": "as above"}], "SiH4*": [{"step": "SiH4* → SiH3* + H*", "values": "as above"}, {"step": "SiH4* → SiH4(g)", "rev-vdW-DF2": [1.39, 1.39, 2.0, 4.5, 6.2], "r²SCAN+rVV10": [1.52, 1.52, 0.7, 3.4, 5.3], "optB88-vdW": [1.25, 1.25, 3.5, 5.7, 7.3], "RPBE": [0.84, 0.84, 8.0, 9.4, 10.4], "log10_prefactor": 16.8}], "PF3*": [{"step": "PF3* → PF2* + F*", "rev-vdW-DF2": [-0.15, 0.84, 3.9, 5.4, 6.5], "r²SCAN+rVV10": [-0.01, 0.97, 2.5, 4.3, 5.5], "optB88-vdW": [-0.16, 0.86, 3.6, 5.2, 6.3], "RPBE": [-0.2, 0.91, 3.1, 4.8, 6.0], "bonds_at_the_saddle": "P–F 2.01 Å", "log10_prefactor": 12.8}, {"step": "PF3* → PF3(g)", "values": "as above"}]}, "the_precursor_alone": {"about": "One dose and purge of the precursor on the clean face at 400 °C, in rev-vdW-DF2's simulation.", "gases_given_off_less_taken_up_per_nm2": {}, "left_on_each_nm2": {}}, "by_thermodynamics": {"about": "Each reactant's most favourable overall reaction by itself or with the film, whatever its rate, among the calculated solids and this network's gases, by rev-vdW-DF2's free energy at 300 °C.", "Mo(PF3)6": {"reaction": "9/2 Mo3Si(s) + Mo(PF3)6(g) → 17/4 Mo3P(s) + 7/4 MoP(s) + 9/2 SiF4(g)", "electronic energy, and free energy at 200, 300 and 400 °C with each gas at 1 bar, in eV": {"rev-vdW-DF2": [-14.88, -17.57, -18.08, -18.58], "r²SCAN+rVV10": [-14.8, -17.5, -18.01, -18.51], "optB88-vdW": [-15.12, -17.81, -18.32, -18.82], "RPBE": [-14.39, -17.09, -17.6, -18.1]}, "agreement": "The functionals agree on the sign at 300 °C, where they differ by up to 0.72 eV, or 4% of its mean size."}, "SiH4": {"reaction": "5/4 Mo3Si(s) + SiH4(g) → 3/4 Mo5Si3(s) + 2 H2(g)", "electronic energy, and free energy at 200, 300 and 400 °C with each gas at 1 bar, in eV": {"rev-vdW-DF2": [-0.94, -1.47, -1.57, -1.67], "r²SCAN+rVV10": [-0.94, -1.47, -1.57, -1.67], "optB88-vdW": [-0.76, -1.29, -1.38, -1.49], "RPBE": [-0.76, -1.28, -1.38, -1.49]}, "agreement": "The functionals agree on the sign at 300 °C, where they differ by up to 0.19 eV, or 13% of its mean size."}}, "decomposition_in_the_gas": {"method": "Single points in Gaussian bases in our DFT code, on PBE0-D3(BJ) structures, for the single steps that a search with the learned potential OrbMol-v2 found likeliest. Saddles have transition-state theory's rates, and bonds that break without one a ceiling, from rejoining at every collision. The rates are for 10 Pa of the vapour in 100 Pa of N2, and are forward ones alone, so less is lost where the products rejoin. Surfaces, chains and routes of several steps aren't counted, and can be far faster. Against 5 measured rates of silanes' and aluminium alkyls' eliminations at high pressure, the rates were off by a mean factor of 18.1 in ωB97M-V, 19.8 in PBE0-D3(BJ) and 86.0 in r²SCAN-D4. As free-energy barriers, in ωB97M-V, 8 differences between them of over 0.2 eV (0.68 on average) were 29% off, and 100% had the right sign. So ωB97M-V missed our pass mark (tenfold, with differences under 50% off and 85% right in sign). No transition metal's rate was checked, nor the slowing at low pressure. These rates aren't in the simulation.", "Mo(PF3)6": {"fastest_at_400_°C": "Mo(PF3)6 → Mo(PF3)5 + PF3", "log10 of a ceiling on the calculated channels' forward rate per second at 200, 300 and 400 °C": {"ωB97M-V": [0.9, 4.5, 6.5], "PBE0-D3(BJ)": [0.1, 3.7, 6.2], "r²SCAN-D4": [0.7, 4.3, 6.5], "ωB97M(2)": [-0.1, 3.6, 6.1]}}, "SiH4": {"fastest_at_400_°C": "SiH4 → SiH2 + H2", "doubts": ["This molecule is one of the check's. At 837 °C and high pressure, ωB97M-V's rate for single molecules is 7.4 times too slow."], "log10 of the calculated channels' forward rate per second at 200, 300 and 400 °C": {"ωB97M-V": [-13.9, -9.4, -6.3], "PBE0-D3(BJ)": [-14.8, -10.2, -6.9], "r²SCAN-D4": [-15.2, -10.5, -7.2], "ωB97M(2)": [-14.9, -10.2, -7.0], "CCSD(T)": [-14.4, -9.8, -6.7]}}}}, "simulated_growth": {"about": "Simulated every 25 °C. Growth is the metal's atoms a nm² in the last cycle, and counts from 0.15. It's unlimited, as in chemical vapour deposition, if it's over 30 or if a dose of the precursor by itself still deposits over a quarter as much after 200 to 1,900 s of it, on the shared steps, which lack any traps or routes that this cycle's add. That deposit may then still be changing, by tenfold or more. What one reactant deposits otherwise is named at about that share, and etching is a net loss of the metal. Such rates assume an endless supply of gas. Self-limited growth needn't be saturated, since the cycle may clear the residues that stop a reactant by itself. A window is where growth is self-limited, the metal's share of the deposit is within 9 at.% of the film's, the precursor doesn't go on depositing with its residues, and no foreign solid is named. One is named only if it's favoured at the end of every dose (in unlimited growth, of the precursor's), among the elements and the incomplete set of compounds, nearly all binary, that were calculated. The face also has to hold over one atom a nm² of each of its foreign elements, even if only in whole ligands, so a solid may be favoured within a window too. Of several, the one that gains most for each of its atoms is named, though another may be more stable. All four functionals put every checked deposition from a halide, a carbonyl or RuO4 too far uphill, by about half of its enthalpy's mean size, so a lack of growth, or etching, may be false even where they agree.", "rev-vdW-DF2": {"outcomes": {"50 to 650 °C": "no growth of Mo3Si"}, "°C": [100, 150, 200, 250, 300, 350, 400], "Mo in a cycle": [0, 0, 0, 0, 0, 0, 0], "Si in a cycle": [0, 0, 0, 0, 0, 0, 0], "Mo from the precursor alone": [0, 0, 0, 0, 0, 0, 0], "at_400_°C_where_the_cycles_give_no_growth": {"left_on_each_nm2": {"Si*": 18}, "most_limiting_step": "Mo(PF3)6* → Mo(PF3)5* + PF3*, in the dose and purge of Mo(PF3)6. Its barrier on the bare face is 1.34 eV. Made ten times faster both ways, it raises the growth a few cycles later from 1.2e-06 to 1.2e-05, the most of 20 tried that pile up no residue. Over the last 20 of 200 more cycles the mean growth is 1.2e-05 with that haste, and 1.2e-06 without."}}, "r²SCAN+rVV10": {"outcomes": {"50 to 650 °C": "no growth of Mo3Si"}, "°C": [100, 150, 200, 250, 300, 350, 400], "Mo in a cycle": [0, 0, 0, 0, 0, 0, 0], "Si in a cycle": [0, 0, 0, 0, 0, 0, 0], "Mo from the precursor alone": [0, 0, 0, 0, 0, 0, 0], "at_400_°C_where_the_cycles_give_no_growth": {"left_on_each_nm2": {"Si*": 18}, "most_limiting_step": "Mo(PF3)6* → Mo(PF3)5* + PF3*, in the dose and purge of Mo(PF3)6. Its barrier on the bare face is 1.45 eV. Made ten times faster both ways, it raises the growth a few cycles later from 3.1e-06 to 3.1e-05, the most of 20 tried that pile up no residue. Over the last 20 of 200 more cycles the mean growth is 3.1e-05 with that haste, and 3.1e-06 without."}}, "optB88-vdW": {"outcomes": {"50 to 650 °C": "no growth of Mo3Si"}, "°C": [100, 150, 200, 250, 300, 350, 400], "Mo in a cycle": [0, 0, 0, 0, 0, 0, 0], "Si in a cycle": [0, 0, 0, 0, 0, 0, 0], "Mo from the precursor alone": [0, 0, 0, 0, 0, 0, 0], "at_400_°C_where_the_cycles_give_no_growth": {"left_on_each_nm2": {"Si*": 18, "P*": 0.066}, "most_limiting_step": "Mo(PF3)6* → Mo(PF3)5* + PF3*, in the dose and purge of Mo(PF3)6. Its barrier on the bare face is 1.25 eV. Made ten times faster both ways, it raises the growth a few cycles later from 0.00023 to 0.0022, the most of 20 tried that pile up no residue. Over the last 20 of 200 more cycles the mean growth is 0.0014 with that haste, and 0.00022 without."}}, "RPBE": {"outcomes": {"50 to 650 °C": "no growth of Mo3Si"}, "°C": [100, 150, 200, 250, 300, 350, 400], "Mo in a cycle": [0, 0, 0, 0, 0, 0, 0], "Si in a cycle": [0, 0, 0, 0, 0, 0, 0], "Mo from the precursor alone": [0, 0, 0, 0, 0, 0, 0], "at_400_°C_where_the_cycles_give_no_growth": {"left_on_each_nm2": {"Si*": 16}}}, "rev-vdW-DF2, if every adsorbate crowds every other": {"50 to 650 °C": "no growth of Mo3Si"}}, "one_simulated_cycle": {"about": "Cycle 100 of rev-vdW-DF2's simulation at 400 °C, on each nm². Only the largest amounts are given.", "doses": [{"dose": "Mo(PF3)6", "gases_given_off_less_taken_up": {}, "left_after_its_purge": {"Si*": 18}, "change_in_solids": {}}, {"dose": "SiH4", "gases_given_off_less_taken_up": {}, "left_after_its_purge": {"Si*": 18}, "change_in_solids": {}}]}, "simulated_window_up_to_400_°C": {"rev-vdW-DF2": "none", "r²SCAN+rVV10": "none", "optB88-vdW": "none", "RPBE": "none", "agreement": "No functional has one.", "rev-vdW-DF2, if every adsorbate crowds every other": "none"}}